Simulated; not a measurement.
{"material": "amorphous Sc₀.₈Nb₀.₂O₁.₂₄N₀.₃₁ on 4H-SiC", "family": "amorphous insulators on GaN and silicon carbide", "design": {"channel": "4H-SiC", "host": "Sc", "guest": "Nb", "share": 0.2, "nitrogen": 0.2}, "what": "one periodic stack of amorphous Sc₀.₈Nb₀.₂O₁.₂₄N₀.₃₁ and 4H-SiC(0001), with two interfaces", "formula": "Nb8Sc32C120H24N14O59Si120", "method": "Quenched from the melt with the learned potential PET-MAD, and partly relaxed in r²SCAN with the channel's inner planes held. The barriers use this stack's line-up, HSE06 edges for the channel, and dielectric-dependent PBE0 edges for the vibrating glass. The channel is two mirrored halves, whose backs are capped with hydrogen and face each other across a gap.", "check_against_measurements": {"summary": "Barriers for holes were compared with 18 photoemission values from three groups, mostly of simple oxides on GaN. A change of insulator within one group's values was 0.63 eV off, against 1.03 eV for predicting no change, but among the metal oxides alone it was hardly better than predicting no change. Barriers for electrons failed the same check (1.6 eV off, no better than no change), and oxynitrides, the interface's own dipole and the other properties are unchecked.", "properties": {"barrier for holes": {"bar": "missed, with an error in a change of 0.63 eV, where 0.5 was allowed and predicting no change gives 1.03", "least_change_taken_as_resolved": "0.65 eV"}}, "failed": {"barrier for electrons": "an error in a change of 1.63 eV, against a bar of 0.50 and 1.60 for predicting no change"}}, "known_limit": "Against 12 measured cases on GaN and SiC, ten of this method's conduction edges were within about 0.8 eV, as often high as low. MgO's was about 3 eV too low, and that of an oxide of Al and Ti 1.5 eV too high. So a change in the barrier for electrons between insulators was no better than predicting none.", "caveats": ["By our own rule, a cell is partly crystallised if its cations' strongest Bragg peak is over half a perfect crystal's. Glassy ones have 0.15 to 0.4 of it, and some lie between.", "The hybrid's gaps of these glasses can miss those of real films by about 2 eV either way. Silica's is 9.9 eV against a measured 8.9 (Afanas'ev and Stesmans, 2000), and MgO's barriers on GaN are 2.3 eV for holes and 0.1 for electrons, against a measured 1.2 and 2.8 (Supardan and colleagues, 2019)."], "quench_ps": 13.8, "partly_crystallised": false, "strongest_bragg_peak_of_the_cations": 0.394, "barriers_ev": {"electrons": -0.393, "holes": 1.795}, "r2scan_gap_at_one_k_point_ev": 1.255, "largest_force_left_ev_angstrom": 0.095, "structure_from_learned_potential": {"lattice_angstrom": [[9.228, 5.328, 0.0], [-9.228, 5.328, 0.0], [0.0, 0.0, 43.756]], "sites_fractional": [["Si", 0.0085, 0.5043, 0.6269], ["Si", 0.1651, 0.8348, 0.6269], ["Si", 0.0039, 0.007, 0.6293], ["Si", 0.172, 0.3391, 0.6282], ["Si", 0.3391, 0.6731, 0.6248], ["Si", 0.3343, 0.162, 0.6268], ["Si", 0.501, 0.4968, 0.6267], ["Si", 0.667, 0.8317, 0.6252], ["Si", 0.504, 0.0007, 0.6271], ["Si", 0.6674, 0.3321, 0.6266], ["Si", 0.8339, 0.6694, 0.6276], ["Si", 0.8392, 0.1734, 0.6273], ["C", 0.1692, 0.6707, 0.6118], ["C", 0.3343, 0.9979, 0.6121], ["C", 0.1697, 0.1697, 0.6136], ["C", 0.337, 0.5021, 0.6124], ["C", 0.5048, 0.8367, 0.6106], ["C", 0.5003, 0.3308, 0.6122], ["C", 0.6666, 0.6646, 0.612], ["C", 0.8365, 0.0028, 0.6132], ["C", 0.6703, 0.169, 0.6121], ["C", 0.8364, 0.5014, 0.6133], ["C", 0.9998, 0.8376, 0.6131], ["C", 0.0057, 0.3371, 0.6125], ["Si", 0.1668, 0.6675, 0.5688], ["Si", 0.3333, 0.9994, 0.5691], ["Si", 0.1667, 0.1669, 0.5697], ["Si", 0.3338, 0.4999, 0.5691], ["Si", 0.5009, 0.8342, 0.5684], ["Si", 0.4998, 0.3326, 0.569], ["Si", 0.6664, 0.6661, 0.5689], ["Si", 0.8343, 0.0007, 0.5694], ["Si", 0.6673, 0.1671, 0.5691], ["Si", 0.8339, 0.5001, 0.5695], ["Si", 0.9998, 0.8345, 0.5695], ["Si", 0.001, 0.3339, 0.5692], ["C", 0.1667, 0.5, 0.5545], ["C", 0.3333, 0.8333, 0.5545], ["C", 0.1667, 1.0, 0.5545], ["C", 0.3333, 0.3333, 0.5545], ["C", 0.5, 0.6667, 0.5545], ["C", 0.5, 0.1667, 0.5545], ["C", 0.6667, 0.5, 0.5545], ["C", 0.8333, 0.8333, 0.5545], ["C", 0.6667, 1.0, 0.5545], ["C", 0.8333, 0.3333, 0.5545], ["C", 0.0, 0.6667, 0.5545], ["C", 0.0, 0.1667, 0.5545], ["Si", 0.1667, 0.5, 0.5112], ["Si", 0.3333, 0.8333, 0.5112], ["Si", 0.1667, 1.0, 0.5112], ["Si", 0.3333, 0.3333, 0.5112], ["Si", 0.5, 0.6667, 0.5112], ["Si", 0.5, 0.1667, 0.5112], ["Si", 0.6667, 0.5, 0.5112], ["Si", 0.8333, 0.8333, 0.5112], ["Si", 0.6667, 1.0, 0.5112], ["Si", 0.8333, 0.3333, 0.5112], ["Si", 0.0, 0.6667, 0.5112], ["Si", 0.0, 0.1667, 0.5112], ["C", 0.1667, 0.6667, 0.4968], ["C", 0.3333, 0.0, 0.4968], ["C", 0.1667, 0.1667, 0.4968], ["C", 0.3333, 0.5, 0.4968], ["C", 0.5, 0.8333, 0.4968], ["C", 0.5, 0.3333, 0.4968], ["C", 0.6667, 0.6667, 0.4968], ["C", 0.8333, 0.0, 0.4968], ["C", 0.6667, 0.1667, 0.4968], ["C", 0.8333, 0.5, 0.4968], ["C", 0.0, 0.8333, 0.4968], ["C", 0.0, 0.3333, 0.4968], ["Si", 0.1667, 0.6667, 0.4537], ["Si", 0.3333, 0.0, 0.4537], ["Si", 0.1667, 0.1667, 0.4537], ["Si", 0.3333, 0.5, 0.4537], ["Si", 0.5, 0.8333, 0.4537], ["Si", 0.5, 0.3333, 0.4537], ["Si", 0.6667, 0.6667, 0.4537], ["Si", 0.8333, 0.0, 0.4537], ["Si", 0.6667, 0.1667, 0.4537], ["Si", 0.8333, 0.5, 0.4537], ["Si", 0.0, 0.8333, 0.4537], ["Si", 0.0, 0.3333, 0.4537], ["C", 1.0, 0.5, 0.4394], ["C", 0.1667, 0.8333, 0.4394], ["C", 0.0, 0.0, 0.4394], ["C", 0.1667, 0.3333, 0.4394], ["C", 0.3333, 0.6667, 0.4394], ["C", 0.3333, 0.1667, 0.4394], ["C", 0.5, 0.5, 0.4394], ["C", 0.6667, 0.8333, 0.4394], ["C", 0.5, 1.0, 0.4394], ["C", 0.6667, 0.3333, 0.4394], ["C", 0.8333, 0.6667, 0.4394], ["C", 0.8333, 0.1667, 0.4394], ["Si", 1.0, 0.5, 0.3961], ["Si", 0.1667, 0.8333, 0.3961], ["Si", 0.0, 0.0, 0.3961], ["Si", 0.1667, 0.3333, 0.3961], ["Si", 0.3333, 0.6667, 0.3961], ["Si", 0.3333, 0.1667, 0.3961], ["Si", 0.5, 0.5, 0.3961], ["Si", 0.6667, 0.8333, 0.3961], ["Si", 0.5, 1.0, 0.3961], ["Si", 0.6667, 0.3333, 0.3961], ["Si", 0.8333, 0.6667, 0.3961], ["Si", 0.8333, 0.1667, 0.3961], ["C", 0.1667, 0.6667, 0.3817], ["C", 0.3333, 0.0, 0.3817], ["C", 0.1667, 0.1667, 0.3817], ["C", 0.3333, 0.5, 0.3817], ["C", 0.5, 0.8333, 0.3817], ["C", 0.5, 0.3333, 0.3817], ["C", 0.6667, 0.6667, 0.3817], ["C", 0.8333, 0.0, 0.3817], ["C", 0.6667, 0.1667, 0.3817], ["C", 0.8333, 0.5, 0.3817], ["C", 0.0, 0.8333, 0.3817], ["C", 0.0, 0.3333, 0.3817], ["H", 0.1667, 0.6667, 0.3573], ["H", 0.3333, 0.0, 0.3573], ["H", 0.1667, 0.1667, 0.3573], ["H", 0.3333, 0.5, 0.3573], ["H", 0.5, 0.8333, 0.3573], ["H", 0.5, 0.3333, 0.3573], ["H", 0.6667, 0.6667, 0.3573], ["H", 0.8333, 0.0, 0.3573], ["H", 0.6667, 0.1667, 0.3573], ["H", 0.8333, 0.5, 0.3573], ["H", 0.0, 0.8333, 0.3573], ["H", 0.0, 0.3333, 0.3573], ["Si", 0.998, 0.5035, 0.9994], ["Si", 0.1659, 0.8378, 0.9985], ["Si", 0.9985, 0.0023, 0.001], ["Si", 0.1601, 0.3336, 0.0016], ["Si", 0.3351, 0.6726, 0.998], ["Si", 0.3301, 0.1737, 0.0], ["Si", 0.4992, 0.5035, 0.0015], ["Si", 0.6668, 0.8377, 0.9983], ["Si", 0.4959, 0.003, 0.9997], ["Si", 0.6634, 0.3349, 0.0016], ["Si", 0.8263, 0.6647, 0.9999], ["Si", 0.8261, 0.1682, 0.0005], ["C", 0.167, 0.6698, 0.013], ["C", 0.3304, 0.0048, 0.0138], ["C", 0.1638, 0.1689, 0.0154], ["C", 0.331, 0.5031, 0.0136], ["C", 0.4992, 0.8368, 0.0137], ["C", 0.4975, 0.3365, 0.015], ["C", 0.6646, 0.6697, 0.0146], ["C", 0.8318, 0.0035, 0.0142], ["C", 0.6615, 0.1674, 0.0151], ["C", 0.8318, 0.5018, 0.0146], ["C", 0.9959, 0.8321, 0.0137], ["C", 0.9946, 0.3355, 0.0146], ["Si", 0.1671, 0.6674, 0.0568], ["Si", 0.3328, 0.0007, 0.0571], ["Si", 0.1663, 0.1668, 0.058], ["Si", 0.3332, 0.5012, 0.0573], ["Si", 0.4997, 0.8338, 0.0569], ["Si", 0.4994, 0.3336, 0.0579], ["Si", 0.6666, 0.6675, 0.0576], ["Si", 0.8329, 0.0005, 0.0573], ["Si", 0.6656, 0.1663, 0.0578], ["Si", 0.8335, 0.5006, 0.0576], ["Si", 0.9992, 0.8327, 0.0572], ["Si", 0.9988, 0.3337, 0.0576], ["C", 0.1667, 0.5, 0.0718], ["C", 0.3333, 0.8333, 0.0718], ["C", 0.1667, 1.0, 0.0718], ["C", 0.3333, 0.3333, 0.0718], ["C", 0.5, 0.6667, 0.0718], ["C", 0.5, 0.1667, 0.0718], ["C", 0.6667, 0.5, 0.0718], ["C", 0.8333, 0.8333, 0.0718], ["C", 0.6667, 1.0, 0.0718], ["C", 0.8333, 0.3333, 0.0718], ["C", 0.0, 0.6667, 0.0718], ["C", 0.0, 0.1667, 0.0718], ["Si", 0.1667, 0.5, 0.1151], ["Si", 0.3333, 0.8333, 0.1151], ["Si", 0.1667, 1.0, 0.1151], ["Si", 0.3333, 0.3333, 0.1151], ["Si", 0.5, 0.6667, 0.1151], ["Si", 0.5, 0.1667, 0.1151], ["Si", 0.6667, 0.5, 0.1151], ["Si", 0.8333, 0.8333, 0.1151], ["Si", 0.6667, 1.0, 0.1151], ["Si", 0.8333, 0.3333, 0.1151], ["Si", 0.0, 0.6667, 0.1151], ["Si", 0.0, 0.1667, 0.1151], ["C", 0.1667, 0.6667, 0.1295], ["C", 0.3333, 0.0, 0.1295], ["C", 0.1667, 0.1667, 0.1295], ["C", 0.3333, 0.5, 0.1295], ["C", 0.5, 0.8333, 0.1295], ["C", 0.5, 0.3333, 0.1295], ["C", 0.6667, 0.6667, 0.1295], ["C", 0.8333, 0.0, 0.1295], ["C", 0.6667, 0.1667, 0.1295], ["C", 0.8333, 0.5, 0.1295], ["C", 0.0, 0.8333, 0.1295], ["C", 0.0, 0.3333, 0.1295], ["Si", 0.1667, 0.6667, 0.1726], ["Si", 0.3333, 0.0, 0.1726], ["Si", 0.1667, 0.1667, 0.1726], ["Si", 0.3333, 0.5, 0.1726], ["Si", 0.5, 0.8333, 0.1726], ["Si", 0.5, 0.3333, 0.1726], ["Si", 0.6667, 0.6667, 0.1726], ["Si", 0.8333, 0.0, 0.1726], ["Si", 0.6667, 0.1667, 0.1726], ["Si", 0.8333, 0.5, 0.1726], ["Si", 0.0, 0.8333, 0.1726], ["Si", 0.0, 0.3333, 0.1726], ["C", 1.0, 0.5, 0.1869], ["C", 0.1667, 0.8333, 0.1869], ["C", 0.0, 0.0, 0.1869], ["C", 0.1667, 0.3333, 0.1869], ["C", 0.3333, 0.6667, 0.1869], ["C", 0.3333, 0.1667, 0.1869], ["C", 0.5, 0.5, 0.1869], ["C", 0.6667, 0.8333, 0.1869], ["C", 0.5, 1.0, 0.1869], ["C", 0.6667, 0.3333, 0.1869], ["C", 0.8333, 0.6667, 0.1869], ["C", 0.8333, 0.1667, 0.1869], ["Si", 1.0, 0.5, 0.2302], ["Si", 0.1667, 0.8333, 0.2302], ["Si", 0.0, 0.0, 0.2302], ["Si", 0.1667, 0.3333, 0.2302], ["Si", 0.3333, 0.6667, 0.2302], ["Si", 0.3333, 0.1667, 0.2302], ["Si", 0.5, 0.5, 0.2302], ["Si", 0.6667, 0.8333, 0.2302], ["Si", 0.5, 1.0, 0.2302], ["Si", 0.6667, 0.3333, 0.2302], ["Si", 0.8333, 0.6667, 0.2302], ["Si", 0.8333, 0.1667, 0.2302], ["C", 0.1667, 0.6667, 0.2446], ["C", 0.3333, 0.0, 0.2446], ["C", 0.1667, 0.1667, 0.2446], ["C", 0.3333, 0.5, 0.2446], ["C", 0.5, 0.8333, 0.2446], ["C", 0.5, 0.3333, 0.2446], ["C", 0.6667, 0.6667, 0.2446], ["C", 0.8333, 0.0, 0.2446], ["C", 0.6667, 0.1667, 0.2446], ["C", 0.8333, 0.5, 0.2446], ["C", 0.0, 0.8333, 0.2446], ["C", 0.0, 0.3333, 0.2446], ["H", 0.1667, 0.6667, 0.269], ["H", 0.3333, 0.0, 0.269], ["H", 0.1667, 0.1667, 0.269], ["H", 0.3333, 0.5, 0.269], ["H", 0.5, 0.8333, 0.269], ["H", 0.5, 0.3333, 0.269], ["H", 0.6667, 0.6667, 0.269], ["H", 0.8333, 0.0, 0.269], ["H", 0.6667, 0.1667, 0.269], ["H", 0.8333, 0.5, 0.269], ["H", 0.0, 0.8333, 0.269], ["H", 0.0, 0.3333, 0.269], ["O", 0.3573, 0.7807, 0.7791], ["Sc", 0.4001, 0.1916, 0.8783], ["Sc", 0.336, 0.8484, 0.9319], ["O", 0.2619, 0.7527, 0.718], ["Sc", 0.9813, 0.3246, 0.9358], ["O", 0.9947, 0.5057, 0.9615], ["O", 0.5016, 0.5045, 0.9628], ["Sc", 0.216, 0.3359, 0.8107], ["O", 0.6637, 0.8239, 0.663], ["O", 0.4552, 0.1241, 0.7225], ["O", 0.4575, 0.6084, 0.718], ["O", 0.6311, 0.7129, 0.7756], ["Nb", 0.2925, 0.1109, 0.7492], ["Sc", 0.8501, 0.5039, 0.6835], ["Sc", 0.1527, 0.8663, 0.8744], ["N", 0.2552, 0.1771, 0.7876], ["O", 0.9561, 0.4738, 0.8521], ["Sc", 0.8694, 0.0974, 0.8141], ["O", 0.0148, 0.2903, 0.7963], ["N", 0.1768, 0.3452, 0.668], ["O", 0.1805, 0.7339, 0.8445], ["O", 0.8119, 0.1752, 0.9631], ["Sc", 0.0857, 0.9911, 0.8123], ["Sc", 0.1769, 0.0281, 0.9348], ["O", 0.3133, 0.9968, 0.9049], ["O", 0.6981, 0.8112, 0.8978], ["O", 0.9829, 0.826, 0.846], ["Sc", 0.0855, 0.2296, 0.8802], ["N", 0.5112, 0.9977, 0.6657], ["O", 0.7643, 0.5595, 0.8454], ["O", 0.9477, 0.1394, 0.731], ["Sc", 0.9932, 0.6773, 0.936], ["N", 0.3027, 0.267, 0.7239], ["O", 0.9327, 0.6184, 0.7245], ["N", 0.7643, 0.3111, 0.7515], ["Sc", 0.2741, 0.5869, 0.6985], ["O", 0.9875, 0.8542, 0.9086], ["O", 0.2957, 0.0385, 0.842], ["O", 0.5699, 0.4018, 0.7798], ["O", 0.9152, 0.9691, 0.79], ["Nb", 0.5257, 0.7945, 0.7949], ["O", 0.6081, 0.2447, 0.8481], ["N", 0.2369, 0.2007, 0.9015], ["O", 0.7597, 0.0271, 0.8542], ["N", 0.1697, 0.8434, 0.9594], ["O", 0.0633, 0.1424, 0.838], ["Sc", 0.6464, 0.1704, 0.9326], ["Nb", 0.6402, 0.4661, 0.9347], ["O", 0.3519, 0.6851, 0.9598], ["Sc", 0.9836, 0.845, 0.6925], ["O", 0.2317, 0.4452, 0.852], ["Sc", 0.8126, 0.7266, 0.8743], ["Sc", 0.5969, 0.0947, 0.753], ["O", 0.9402, 0.1327, 0.9126], ["O", 0.1547, 0.8414, 0.6648], ["O", 0.3393, 0.1497, 0.6644], ["Sc", 0.6379, 0.5717, 0.8099], ["Sc", 0.2989, 0.3577, 0.9332], ["O", 0.1452, 0.7057, 0.9048], ["Sc", 0.4838, 0.3037, 0.6903], ["Nb", 0.7755, 0.4922, 0.7535], ["N", 0.4951, 0.5023, 0.9064], ["Sc", 0.686, 0.0043, 0.6839], ["N", 0.6658, 0.9865, 0.7878], ["Sc", 0.8501, 0.941, 0.9316], ["Nb", 0.5926, 0.8865, 0.872], ["O", 0.8097, 0.6427, 0.9617], ["Sc", 0.3371, 0.9366, 0.6905], ["Sc", 0.9774, 0.3486, 0.7572], ["O", 0.1567, 0.4183, 0.9077], ["O", 0.1478, 0.3307, 0.9645], ["Sc", 0.128, 0.7297, 0.7513], ["N", 0.6741, 0.835, 0.9599], ["O", 0.8443, 0.1774, 0.6645], ["O", 0.6368, 0.4806, 0.7214], ["O", 0.4918, 0.0071, 0.962], ["N", 0.8308, 0.6704, 0.6671], ["O", 0.0137, 0.0192, 0.6679], ["Sc", 0.7949, 0.9339, 0.7505], ["O", 0.4729, 0.8511, 0.8354], ["O", 0.6652, 0.3367, 0.665], ["Sc", 0.4608, 0.2317, 0.8113], ["O", 0.3205, 0.1931, 0.9627], ["O", 0.8248, 0.6219, 0.7879], ["O", 0.128, 0.8346, 0.7923], ["O", 0.5959, 0.6912, 0.844], ["Sc", 0.3164, 0.889, 0.8134], ["Sc", 0.447, 0.4806, 0.751], ["N", 0.8232, 0.3073, 0.9038], ["O", 0.5586, 0.9802, 0.904], ["O", 0.1478, 0.9359, 0.7309], ["O", 0.4298, 0.0721, 0.7811], ["O", 0.0108, 0.5438, 0.7758], ["N", 0.4403, 0.3755, 0.8424], ["O", 0.1421, 0.4127, 0.7273], ["O", 0.8122, 0.8164, 0.718], ["O", 0.3456, 0.6857, 0.6612], ["O", 0.4034, 0.6963, 0.8901], ["Nb", 0.7696, 0.3853, 0.8724], ["O", 0.6429, 0.9714, 0.728], ["Sc", 0.6436, 0.6628, 0.6921], ["Sc", 0.519, 0.6912, 0.9324], ["Sc", 0.9768, 0.6353, 0.8191], ["O", 0.8035, 0.5612, 0.9045], ["O", 0.5058, 0.4844, 0.6645], ["O", 0.5734, 0.2952, 0.9067], ["Sc", 0.1685, 0.5747, 0.8747], ["Nb", 0.1194, 0.2441, 0.7041], ["N", 0.6532, 0.3394, 0.9625], ["Nb", 0.4351, 0.52, 0.8655], ["O", 0.0174, 0.5115, 0.6645], ["O", 0.3757, 0.5135, 0.7908], ["O", 0.0084, 0.0038, 0.9637]]}, "structure_after_r2scan": {"lattice_angstrom": [[9.228, 5.328, 0.0], [-9.228, 5.328, 0.0], [0.0, 0.0, 43.756]], "sites_fractional": [["Si", 0.0071, 0.5017, 0.6264], ["Si", 0.1661, 0.8336, 0.6265], ["Si", 0.0037, 0.0054, 0.6286], ["Si", 0.1714, 0.3366, 0.6271], ["Si", 0.3378, 0.6705, 0.6249], ["Si", 0.3344, 0.1611, 0.6262], ["Si", 0.501, 0.4951, 0.6263], ["Si", 0.6666, 0.8299, 0.625], ["Si", 0.5043, 0.9991, 0.6268], ["Si", 0.667, 0.3305, 0.626], ["Si", 0.8345, 0.6672, 0.6272], ["Si", 0.8388, 0.1713, 0.6268], ["C", 0.1688, 0.6688, 0.6117], ["C", 0.3347, 0.9969, 0.6119], ["C", 0.1694, 0.1677, 0.613], ["C", 0.337, 0.5011, 0.6123], ["C", 0.5039, 0.8342, 0.6107], ["C", 0.5002, 0.3297, 0.6118], ["C", 0.667, 0.6634, 0.612], ["C", 0.8358, 0.0009, 0.613], ["C", 0.6702, 0.1676, 0.612], ["C", 0.836, 0.4997, 0.6129], ["C", 0.0005, 0.8363, 0.613], ["C", 0.0049, 0.3352, 0.6121], ["Si", 0.1668, 0.6672, 0.5688], ["Si", 0.3336, 0.9991, 0.5689], ["Si", 0.1667, 0.1665, 0.5693], ["Si", 0.3339, 0.4999, 0.569], ["Si", 0.5006, 0.8337, 0.5684], ["Si", 0.4999, 0.3324, 0.5688], ["Si", 0.6665, 0.6658, 0.5688], ["Si", 0.834, 0.0002, 0.5693], ["Si", 0.6672, 0.1667, 0.569], ["Si", 0.8338, 0.4998, 0.5692], ["Si", 0.9999, 0.8342, 0.5693], ["Si", 0.0008, 0.3336, 0.569], ["C", 0.1667, 0.5, 0.5545], ["C", 0.3333, 0.8333, 0.5545], ["C", 0.1667, 1.0, 0.5545], ["C", 0.3333, 0.3333, 0.5545], ["C", 0.5, 0.6667, 0.5545], ["C", 0.5, 0.1667, 0.5545], ["C", 0.6667, 0.5, 0.5545], ["C", 0.8333, 0.8333, 0.5545], ["C", 0.6667, 1.0, 0.5545], ["C", 0.8333, 0.3333, 0.5545], ["C", 0.0, 0.6667, 0.5545], ["C", 0.0, 0.1667, 0.5545], ["Si", 0.1667, 0.5, 0.5112], ["Si", 0.3333, 0.8333, 0.5112], ["Si", 0.1667, 1.0, 0.5112], ["Si", 0.3333, 0.3333, 0.5112], ["Si", 0.5, 0.6667, 0.5112], ["Si", 0.5, 0.1667, 0.5112], ["Si", 0.6667, 0.5, 0.5112], ["Si", 0.8333, 0.8333, 0.5112], ["Si", 0.6667, 1.0, 0.5112], ["Si", 0.8333, 0.3333, 0.5112], ["Si", 0.0, 0.6667, 0.5112], ["Si", 0.0, 0.1667, 0.5112], ["C", 0.1667, 0.6667, 0.4968], ["C", 0.3333, 0.0, 0.4968], ["C", 0.1667, 0.1667, 0.4968], ["C", 0.3333, 0.5, 0.4968], ["C", 0.5, 0.8333, 0.4968], ["C", 0.5, 0.3333, 0.4968], ["C", 0.6667, 0.6667, 0.4968], ["C", 0.8333, 0.0, 0.4968], ["C", 0.6667, 0.1667, 0.4968], ["C", 0.8333, 0.5, 0.4968], ["C", 0.0, 0.8333, 0.4968], ["C", 0.0, 0.3333, 0.4968], ["Si", 0.1667, 0.6667, 0.4537], ["Si", 0.3333, 0.0, 0.4537], ["Si", 0.1667, 0.1667, 0.4537], ["Si", 0.3333, 0.5, 0.4537], ["Si", 0.5, 0.8333, 0.4537], ["Si", 0.5, 0.3333, 0.4537], ["Si", 0.6667, 0.6667, 0.4537], ["Si", 0.8333, 0.0, 0.4537], ["Si", 0.6667, 0.1667, 0.4537], ["Si", 0.8333, 0.5, 0.4537], ["Si", 0.0, 0.8333, 0.4537], ["Si", 0.0, 0.3333, 0.4537], ["C", 1.0, 0.5, 0.4394], ["C", 0.1667, 0.8333, 0.4394], ["C", 0.0, 0.0, 0.4394], ["C", 0.1667, 0.3333, 0.4394], ["C", 0.3333, 0.6667, 0.4394], ["C", 0.3333, 0.1667, 0.4394], ["C", 0.5, 0.5, 0.4394], ["C", 0.6667, 0.8333, 0.4394], ["C", 0.5, 1.0, 0.4394], ["C", 0.6667, 0.3333, 0.4394], ["C", 0.8333, 0.6667, 0.4394], ["C", 0.8333, 0.1667, 0.4394], ["Si", 1.0, 0.5, 0.3961], ["Si", 0.1667, 0.8333, 0.3961], ["Si", 0.0, 0.0, 0.3961], ["Si", 0.1667, 0.3333, 0.3961], ["Si", 0.3333, 0.6667, 0.3961], ["Si", 0.3333, 0.1667, 0.3961], ["Si", 0.5, 0.5, 0.3961], ["Si", 0.6667, 0.8333, 0.3961], ["Si", 0.5, 1.0, 0.3961], ["Si", 0.6667, 0.3333, 0.3961], ["Si", 0.8333, 0.6667, 0.3961], ["Si", 0.8333, 0.1667, 0.3961], ["C", 0.1667, 0.6667, 0.3817], ["C", 0.3333, 0.0, 0.3817], ["C", 0.1667, 0.1667, 0.3817], ["C", 0.3333, 0.5, 0.3817], ["C", 0.5, 0.8333, 0.3817], ["C", 0.5, 0.3333, 0.3817], ["C", 0.6667, 0.6667, 0.3817], ["C", 0.8333, 0.0, 0.3817], ["C", 0.6667, 0.1667, 0.3817], ["C", 0.8333, 0.5, 0.3817], ["C", 0.0, 0.8333, 0.3817], ["C", 0.0, 0.3333, 0.3817], ["H", 0.1667, 0.6667, 0.3573], ["H", 0.3333, 0.0, 0.3573], ["H", 0.1667, 0.1667, 0.3573], ["H", 0.3333, 0.5, 0.3573], ["H", 0.5, 0.8333, 0.3573], ["H", 0.5, 0.3333, 0.3573], ["H", 0.6667, 0.6667, 0.3573], ["H", 0.8333, 0.0, 0.3573], ["H", 0.6667, 0.1667, 0.3573], ["H", 0.8333, 0.5, 0.3573], ["H", 0.0, 0.8333, 0.3573], ["H", 0.0, 0.3333, 0.3573], ["Si", 0.9982, 0.4996, 0.9994], ["Si", 0.1658, 0.8343, 0.9986], ["Si", 0.9986, 0.999, 0.0007], ["Si", 0.1606, 0.3306, 0.0015], ["Si", 0.3348, 0.6689, 0.9983], ["Si", 0.3295, 0.1699, 0.9999], ["Si", 0.4987, 0.5, 0.0015], ["Si", 0.6659, 0.8341, 0.998], ["Si", 0.4958, 0.0001, 0.9998], ["Si", 0.6631, 0.3318, 0.0014], ["Si", 0.8263, 0.6617, 0.9999], ["Si", 0.8264, 0.1652, 0.0004], ["C", 0.1668, 0.6667, 0.013], ["C", 0.3304, 0.0021, 0.0137], ["C", 0.1636, 0.1659, 0.0152], ["C", 0.331, 0.5003, 0.0135], ["C", 0.4989, 0.8342, 0.0135], ["C", 0.4971, 0.3335, 0.0148], ["C", 0.6643, 0.6667, 0.0143], ["C", 0.8318, 0.0005, 0.0138], ["C", 0.6618, 0.1649, 0.0149], ["C", 0.8319, 0.4991, 0.0144], ["C", 0.9959, 0.8296, 0.0135], ["C", 0.9951, 0.3326, 0.0144], ["Si", 0.1671, 0.6668, 0.0568], ["Si", 0.3326, 0.0003, 0.0571], ["Si", 0.166, 0.1662, 0.0579], ["Si", 0.3331, 0.5006, 0.0574], ["Si", 0.4998, 0.8334, 0.0569], ["Si", 0.4993, 0.333, 0.0579], ["Si", 0.6665, 0.667, 0.0575], ["Si", 0.8328, 0.9999, 0.0572], ["Si", 0.6656, 0.166, 0.0578], ["Si", 0.8334, 0.5, 0.0575], ["Si", 0.9991, 0.8321, 0.0571], ["Si", 0.9988, 0.3331, 0.0576], ["C", 0.1667, 0.5, 0.0718], ["C", 0.3333, 0.8333, 0.0718], ["C", 0.1667, 1.0, 0.0718], ["C", 0.3333, 0.3333, 0.0718], ["C", 0.5, 0.6667, 0.0718], ["C", 0.5, 0.1667, 0.0718], ["C", 0.6667, 0.5, 0.0718], ["C", 0.8333, 0.8333, 0.0718], ["C", 0.6667, 1.0, 0.0718], ["C", 0.8333, 0.3333, 0.0718], ["C", 0.0, 0.6667, 0.0718], ["C", 0.0, 0.1667, 0.0718], ["Si", 0.1667, 0.5, 0.1151], ["Si", 0.3333, 0.8333, 0.1151], ["Si", 0.1667, 1.0, 0.1151], ["Si", 0.3333, 0.3333, 0.1151], ["Si", 0.5, 0.6667, 0.1151], ["Si", 0.5, 0.1667, 0.1151], ["Si", 0.6667, 0.5, 0.1151], ["Si", 0.8333, 0.8333, 0.1151], ["Si", 0.6667, 1.0, 0.1151], ["Si", 0.8333, 0.3333, 0.1151], ["Si", 0.0, 0.6667, 0.1151], ["Si", 0.0, 0.1667, 0.1151], ["C", 0.1667, 0.6667, 0.1295], ["C", 0.3333, 0.0, 0.1295], ["C", 0.1667, 0.1667, 0.1295], ["C", 0.3333, 0.5, 0.1295], ["C", 0.5, 0.8333, 0.1295], ["C", 0.5, 0.3333, 0.1295], ["C", 0.6667, 0.6667, 0.1295], ["C", 0.8333, 0.0, 0.1295], ["C", 0.6667, 0.1667, 0.1295], ["C", 0.8333, 0.5, 0.1295], ["C", 0.0, 0.8333, 0.1295], ["C", 0.0, 0.3333, 0.1295], ["Si", 0.1667, 0.6667, 0.1726], ["Si", 0.3333, 0.0, 0.1726], ["Si", 0.1667, 0.1667, 0.1726], ["Si", 0.3333, 0.5, 0.1726], ["Si", 0.5, 0.8333, 0.1726], ["Si", 0.5, 0.3333, 0.1726], ["Si", 0.6667, 0.6667, 0.1726], ["Si", 0.8333, 0.0, 0.1726], ["Si", 0.6667, 0.1667, 0.1726], ["Si", 0.8333, 0.5, 0.1726], ["Si", 0.0, 0.8333, 0.1726], ["Si", 0.0, 0.3333, 0.1726], ["C", 1.0, 0.5, 0.1869], ["C", 0.1667, 0.8333, 0.1869], ["C", 0.0, 0.0, 0.1869], ["C", 0.1667, 0.3333, 0.1869], ["C", 0.3333, 0.6667, 0.1869], ["C", 0.3333, 0.1667, 0.1869], ["C", 0.5, 0.5, 0.1869], ["C", 0.6667, 0.8333, 0.1869], ["C", 0.5, 1.0, 0.1869], ["C", 0.6667, 0.3333, 0.1869], ["C", 0.8333, 0.6667, 0.1869], ["C", 0.8333, 0.1667, 0.1869], ["Si", 1.0, 0.5, 0.2302], ["Si", 0.1667, 0.8333, 0.2302], ["Si", 0.0, 0.0, 0.2302], ["Si", 0.1667, 0.3333, 0.2302], ["Si", 0.3333, 0.6667, 0.2302], ["Si", 0.3333, 0.1667, 0.2302], ["Si", 0.5, 0.5, 0.2302], ["Si", 0.6667, 0.8333, 0.2302], ["Si", 0.5, 1.0, 0.2302], ["Si", 0.6667, 0.3333, 0.2302], ["Si", 0.8333, 0.6667, 0.2302], ["Si", 0.8333, 0.1667, 0.2302], ["C", 0.1667, 0.6667, 0.2446], ["C", 0.3333, 0.0, 0.2446], ["C", 0.1667, 0.1667, 0.2446], ["C", 0.3333, 0.5, 0.2446], ["C", 0.5, 0.8333, 0.2446], ["C", 0.5, 0.3333, 0.2446], ["C", 0.6667, 0.6667, 0.2446], ["C", 0.8333, 0.0, 0.2446], ["C", 0.6667, 0.1667, 0.2446], ["C", 0.8333, 0.5, 0.2446], ["C", 0.0, 0.8333, 0.2446], ["C", 0.0, 0.3333, 0.2446], ["H", 0.1667, 0.6667, 0.269], ["H", 0.3333, 0.0, 0.269], ["H", 0.1667, 0.1667, 0.269], ["H", 0.3333, 0.5, 0.269], ["H", 0.5, 0.8333, 0.269], ["H", 0.5, 0.3333, 0.269], ["H", 0.6667, 0.6667, 0.269], ["H", 0.8333, 0.0, 0.269], ["H", 0.6667, 0.1667, 0.269], ["H", 0.8333, 0.5, 0.269], ["H", 0.0, 0.8333, 0.269], ["H", 0.0, 0.3333, 0.269], ["O", 0.3656, 0.7628, 0.7809], ["Sc", 0.4032, 0.1788, 0.8783], ["Sc", 0.3367, 0.8422, 0.9331], ["O", 0.2612, 0.7441, 0.7188], ["Sc", 0.9842, 0.3157, 0.936], ["O", 0.9955, 0.4987, 0.9614], ["O", 0.5009, 0.4985, 0.9626], ["Sc", 0.2145, 0.3184, 0.8103], ["O", 0.6643, 0.8219, 0.6629], ["O", 0.4524, 0.1129, 0.7228], ["O", 0.4584, 0.5986, 0.7172], ["O", 0.6254, 0.6881, 0.7756], ["Nb", 0.291, 0.104, 0.7481], ["Sc", 0.8474, 0.4971, 0.6839], ["Sc", 0.1595, 0.8544, 0.874], ["N", 0.2555, 0.1605, 0.7877], ["O", 0.9565, 0.4644, 0.8521], ["Sc", 0.8719, 0.0785, 0.8141], ["O", 0.0123, 0.2703, 0.7957], ["N", 0.1796, 0.3378, 0.6669], ["O", 0.1857, 0.7198, 0.8444], ["O", 0.8122, 0.1701, 0.9629], ["Sc", 0.0876, 0.9747, 0.8121], ["Sc", 0.1757, 0.0186, 0.9345], ["O", 0.3155, 0.9877, 0.9049], ["O", 0.6982, 0.7937, 0.8973], ["O", 0.9877, 0.808, 0.8459], ["Sc", 0.084, 0.2153, 0.8801], ["N", 0.5131, 0.9954, 0.6654], ["O", 0.7587, 0.5479, 0.8472], ["O", 0.9436, 0.1261, 0.7303], ["Sc", 0.9952, 0.6666, 0.9364], ["N", 0.2979, 0.2577, 0.7233], ["O", 0.93, 0.6073, 0.7249], ["N", 0.7621, 0.2944, 0.751], ["Sc", 0.2757, 0.5798, 0.6987], ["O", 0.9915, 0.8453, 0.9082], ["O", 0.2977, 0.0248, 0.8419], ["O", 0.5704, 0.3858, 0.7799], ["O", 0.9184, 0.9517, 0.7893], ["Nb", 0.5325, 0.779, 0.7973], ["O", 0.6104, 0.233, 0.8479], ["N", 0.2398, 0.191, 0.9007], ["O", 0.765, 0.0068, 0.8546], ["N", 0.1701, 0.8371, 0.9593], ["O", 0.065, 0.1256, 0.8381], ["Sc", 0.6484, 0.1628, 0.9331], ["Nb", 0.6431, 0.4602, 0.9347], ["O", 0.351, 0.6784, 0.9598], ["Sc", 0.986, 0.8426, 0.6916], ["O", 0.2307, 0.4329, 0.8513], ["Sc", 0.8227, 0.7176, 0.8759], ["Sc", 0.5939, 0.0777, 0.7535], ["O", 0.9428, 0.1217, 0.9131], ["O", 0.1582, 0.8407, 0.6645], ["O", 0.3402, 0.1493, 0.6637], ["Sc", 0.6373, 0.5529, 0.8108], ["Sc", 0.2998, 0.3447, 0.9335], ["O", 0.1483, 0.6955, 0.9051], ["Sc", 0.4834, 0.2992, 0.6896], ["Nb", 0.7748, 0.4749, 0.7543], ["N", 0.4959, 0.4894, 0.9063], ["Sc", 0.6883, 0.0025, 0.684], ["N", 0.67, 0.9688, 0.7877], ["Sc", 0.8479, 0.9289, 0.9316], ["Nb", 0.5934, 0.8764, 0.8727], ["O", 0.8107, 0.6388, 0.9613], ["Sc", 0.3388, 0.9267, 0.6906], ["Sc", 0.9751, 0.3325, 0.7569], ["O", 0.1577, 0.4053, 0.9071], ["O", 0.1505, 0.3266, 0.9643], ["Sc", 0.1204, 0.7162, 0.7507], ["N", 0.6712, 0.8284, 0.9593], ["O", 0.8455, 0.1741, 0.6641], ["O", 0.6402, 0.4703, 0.7215], ["O", 0.4914, 0.0026, 0.962], ["N", 0.8323, 0.6662, 0.6667], ["O", 0.0129, 0.0166, 0.6674], ["Sc", 0.7975, 0.9257, 0.7499], ["O", 0.4803, 0.8556, 0.8367], ["O", 0.6642, 0.3337, 0.6644], ["Sc", 0.4595, 0.2138, 0.8109], ["O", 0.3196, 0.1847, 0.9623], ["O", 0.8239, 0.6039, 0.7892], ["O", 0.1284, 0.8165, 0.7921], ["O", 0.5768, 0.6746, 0.8402], ["Sc", 0.3208, 0.875, 0.813], ["Sc", 0.4567, 0.479, 0.7511], ["N", 0.8266, 0.2961, 0.9035], ["O", 0.5628, 0.973, 0.9042], ["O", 0.1456, 0.9274, 0.7305], ["O", 0.43, 0.0547, 0.7818], ["O", 0.0065, 0.5275, 0.7752], ["N", 0.4387, 0.3624, 0.8417], ["O", 0.1295, 0.402, 0.7245], ["O", 0.8132, 0.8086, 0.7174], ["O", 0.342, 0.6815, 0.6616], ["O", 0.4066, 0.6842, 0.8895], ["Nb", 0.7691, 0.3731, 0.8726], ["O", 0.6393, 0.958, 0.7275], ["Sc", 0.6458, 0.6595, 0.6913], ["Sc", 0.5156, 0.6792, 0.9329], ["Sc", 0.9813, 0.6224, 0.819], ["O", 0.8092, 0.5513, 0.9051], ["O", 0.5071, 0.4812, 0.664], ["O", 0.5791, 0.2893, 0.9061], ["Sc", 0.169, 0.5624, 0.875], ["Nb", 0.1162, 0.2363, 0.7023], ["N", 0.6531, 0.3333, 0.9621], ["Nb", 0.4318, 0.504, 0.8652], ["O", 0.0127, 0.5058, 0.6639], ["O", 0.3619, 0.4889, 0.7883], ["O", 0.0081, 0.9971, 0.9632]]}, "definitions": "The barrier for holes is the channel's valence edge less the insulator's, and that for electrons is the insulator's conduction edge less the channel's. By our own rule, the glass's valence edge passes over one filled level for every 20 anions, which in oxides usually puts it 0.2 to 0.7 eV under the highest, and with nitrogen can put it further. Its conduction edge passes over up to as many empty levels that are spread over fewer than ten atoms.", "run_times": ["r²SCAN and HSE06 on the channel's crystal (8 atoms): 8 s on 16 vCPUs (Intel Xeon).", "melt, quench and vibrations of the glass with PET-MAD, 6 runs (102 atoms): 1,617 to 5,100 s each on 4 vCPUs (AMD EPYC).", "r²SCAN relaxation of the glass in the DFT code, 6 runs (102 atoms): 180 to 276 s each on 16 vCPUs (AMD EPYC, Intel Xeon).", "levels of the glass in the DFT code, once with HSE06 and twice with dielectric-dependent PBE0, 6 runs (102 atoms): 249 to 385 s each on 16 vCPUs (AMD EPYC, Intel Xeon).", "melt and quench of the insulator on the channel with PET-MAD, 10 runs (281 atoms): 1,028 to 2,969 s each on 16 vCPUs (AMD EPYC).", "r²SCAN relaxation of the stack in the DFT code, 10 runs (377 atoms): 143 to 460 s each on 16 vCPUs (AMD EPYC, Intel Xeon)."]}